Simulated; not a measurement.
{"formula": "Rb3TiBr6", "space_group": "P2_1/c", "property": "refractive index and optical absorption", "method": {"name": "r²SCAN+U+rVV10 by independent particles, moved to HSE06's gap, without excitons, local fields, phonons or spin–orbit coupling", "program": "dft", "known_error": "We have no test on magnets, and in our tests on 54 other crystals with direct gaps over 1.2 eV, it missed the refractive index measured below the gap by 3% on average."}, "notes": ["In a magnet one shift for all transitions is crude, and those within an ion's own shell, which colour many such crystals, are missing.", "The onsets share the error of HSE06's gap. In our tests on 44 magnetic insulators of 3d metals, HSE06 missed the measured gap, mostly an edge of absorption, by 0.7 eV on average, and was usually too wide.", "Coordinates of k are in the reciprocal axes of the conventional cell.", "The remaining notes are on the crystal's structure and ground state.", "In our tests on five chlorides and bromides, the gap in r²SCAN with a U was up to 1.5 eV too narrow.", "r²SCAN+U+rVV10 can choose the wrong magnetic order, or give one to a crystal that really has none.", "A U can give moments to a compound with one d electron that really has none, as it does the metal SrVO₃, and VO₂, whose ions really pair."], "caution": "Some of these results are doubtful; see the notes after them.", "structure": {"cell": {"a": 7.567, "b": 8.364, "c": 13.5, "beta": 123.89}, "sites": [["Rb", "2a", 0, 0, 0], ["Rb", "4e", 0.2937, 0.0875, 0.7573], ["Ti", "2d", 0.5, 0, 0.5], ["Br", "4e", 0.175, 0.0297, 0.2821], ["Br", "4e", 0.2593, 0.6575, 0.0476], ["Br", "4e", 0.4037, 0.227, 0.0564]], "relaxed_in": "r²SCAN+U+rVV10 (U = 1.4 eV on Ti)", "starting_structure": "a calculated one from the Alexandria database"}, "values": {"refractive_index_at_long_wavelengths": 1.75, "electronic_permittivity": 3.05, "refractive_index_at_589_nm": 1.79, "refractive_index_at_589_nm_by_polarisation": {"at 11° from a": 1.78, "along b": 1.79, "at 23° from c": 1.8}, "birefringence_at_long_wavelengths": 0.012, "birefringence_at_589_nm": 0.015, "abbe_number": 20, "onset_of_direct_absorption_at_1_per_μm_eV": 2.79, "onset_above_band_gap_eV": 0.04, "onset_of_direct_absorption_at_10_per_μm_eV": 4.15, "direct_absorption_at_589_nm_per_μm": 0, "efficiency_of_an_ideal_solar_cell_0.5_μm_thick_by_direct_absorption_percent": 1.5}, "ground_state": {"method": "r²SCAN+U+rVV10", "program": "dft", "energy_above_hull_meV_per_atom": 18, "magnetic_order": "ferromagnetic", "kind_of_order_is_decided_in_this_method": false}, "notes_on_the_results": {"notes": ["Every transition is moved up by 0.94 eV, which makes the least direct gap 2.78 eV, as in HSE06. The band gap in HSE06 is 2.75 eV, and without phonons nothing is absorbed between the two.", "The transition across r²SCAN+U+rVV10's least direct gap, at the zone-boundary point k = (0.5, 0.5, −0.5), is forbidden or nearly so: its Kane energy 2|p|²/m is under 0.01 eV. The first transition at that point whose mean Kane energy is 1 eV or more lies 2.00 eV higher.", "Some polarisation reaches 1 per μm at 2.78 eV, but from 2.86 to 3.88 eV none does, and only at 3.94 eV do they all. The first polarisation lies along c and the last nearly perpendicular to the bc plane, 83° apart. In between, the strongest absorption falls back to 0.00 per μm, at 3.13 eV.", "Up to 10 eV, the mean ε₂, smoothed by 0.1 eV, has 5 peaks, of which the lowest in energy and the most prominent are 1.3 at 4.6 eV, 1.7 at 5.2 eV, 2.0 at 5.9 eV and 3.2 at 7.3 eV.", "Sunlight (AM1.5G) offers 3.5 mA/cm² above the band gap of 2.75 eV, of which a film 500 nm thick on a mirror, with no reflection at its front, absorbs 0.7. With only the radiative loss of a perfect absorber with that gap, a film's efficiency would be 1.5%.", "A weaker band lies below the main absorption, and the onset at 1 per μm may be either's.", "The remaining notes are on the crystal's structure and ground state.", "The magnetic order is undecided, since the lowest states are too close to rank with confidence. The spins lie 7.6 Å or more apart and hardly couple, so they would be paramagnetic at all but the lowest temperatures."]}, "run_times": {"this_property": ["HSE06 single point with band energies (20 atoms, 12 k-points, bands at 7 k-points, spin-polarised): 70 s on 32 vCPUs (Intel Xeon).", "r²SCAN+U+rVV10 single point with independent-particle optics (20 atoms, 72 k-points, 36-point k-mesh for the optics, 213 bands, k·p interpolation between the k-points, spin-polarised): 2.0 min on 16 vCPUs (Intel Xeon).", "r²SCAN+U+rVV10 single point with independent-particle optics (20 atoms, 72 k-points, 1 k-point for the optics, 51 empty bands, spin-polarised): 1.7 min on 16 vCPUs (AMD EPYC).", "Together these used 97 vCPU-minutes."]}}